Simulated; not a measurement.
{"formula": "Ni2O(BO3)", "space_group": "Pnma", "property": "Bader charges", "method": {"name": "r²SCAN+U (U = 2.4 eV on Ni), with Bader's analysis of the density", "program": "our DFT code", "known_error": "In our tests on over 100 crystals, our DFT code's and VASP's mean charges of an element differed by 0.01 e in the median, and by about 0.3 e at most, in perchlorates, where our DFT code's match a calculation with all the electrons."}, "notes": ["Sites are numbered by element in the order of the structure's list, and are given only where an element's atoms differ by 0.05 e or more.", "A Bader charge is not an oxidation state: in a salt it's usually smaller, and in an alloy it also counts how the atoms share the space.", "Our own script averages the atoms' charges, and gives any maximum of the density on a bond between two like atoms of a non-metal or metalloid to those atoms.", "The remaining notes are on the crystal's structure and ground state.", "In our tests on oxides of divalent Mn or Ni, the gap in r²SCAN with a U was mostly too narrow, by up to 1.8 eV.", "r²SCAN+U can choose the wrong magnetic order, or give one to a crystal that really has none."], "caution": "The crystal's structure or ground state is in some doubt; see the notes after the results.", "structure": {"cell": {"a": 9.103, "b": 3.056, "c": 9.162}, "sites": [["Ni", "4c", 0.1116, 0.25, 0.1951], ["Ni", "4c", 0.1217, 0.25, 0.5631], ["B", "4c", 0.1581, 0.25, 0.8735], ["O", "4c", 0.0125, 0.25, 0.3877], ["O", "4c", 0.0108, 0.25, 0.8706], ["O", "4c", 0.2355, 0.25, 0.004], ["O", "4c", 0.2367, 0.25, 0.7434]], "relaxed_in": "r²SCAN+U (U = 2.4 eV on Ni)", "starting_structure": "a calculated one from the Alexandria database"}, "values": {"mean_charges_e": {"Ni": 1.43, "B": 2.41, "O": -1.32}, "charges_of_unlike_sites_e": {"O1": -1.0, "O2": -1.46, "O3": -1.42, "O4": -1.41}, "mean_basin_volumes_Å3": {"Ni": 8.2, "B": 1.5, "O": 11.4}}, "ground_state": {"method": "r²SCAN+U", "program": "our DFT code", "energy_above_hull_meV_per_atom": 10, "magnetic_order": "antiferromagnetic"}, "notes_on_the_results": {"notes": ["The remaining notes are on the crystal's structure and ground state.", "The pattern of the opposed spins is in doubt, since the order that was lowest in rougher runs seems to lack a change of structure by which the ground state gained.", "In its magnetic order, a distortion strains the crystal by up to 2.0% and shifts atoms by up to 0.08 Å, which is averaged out in the structure that is given."]}, "run_times": {"this_property": ["Our DFT code, r²SCAN+U single point with Bader charges (56 atoms, 200 k-points, spin-polarised): 8.9 min on 16 vCPUs (AMD EPYC)."]}}